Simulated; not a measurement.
{"formula": "Rb2Nb(IO3)6", "space_group": "R-3", "property": "relaxed structure and formation energy", "method": {"name": "r²SCAN", "program": "our DFT code", "known_error": "On oxides and halides in our tests, it missed measured formation enthalpies by 0.07 eV per atom and volumes by 1% on average. Its competing phases and elements may have used any of our builds. Put on one zero, their energies agreed within 0.13 meV per atom in nine of ten, but about one magnetic run in fifty ended in another state."}, "notes": ["A learned potential took the relaxation's first steps, and DFT finished it. No distortion of lower symmetry was looked for, except any that an order of spins or orbitals brings, so the crystal may be unstable against one.", "The values with spin–orbit coupling rest on a further run, with no atom moved and the spins started along c. All the others leave it out. In our tests on six compounds, our DFT code and VASP differed by 0.01 eV per atom on average in the coupling's effect on the formation energy.", "The hull is built from a list of measured and predicted phases of these elements, in the same method. Most of those were relaxed by a learned potential and then loosely by DFT, which in a few left the potential's cell as it was.", "In our tests the cohesive energies of 22 transition metals missed by 0.4 eV per atom on average, and a compound carries its elements' errors in proportion.", "A label such as O1 counts that element's sites, in the structure's order.", "The formation energy is relative to bcc Rb, bcc Nb, solid I₂ and O₂ molecules.", "Our list of phases has no other structure of this formula, so none was compared.", "r²SCAN can choose the wrong magnetic order, or give one to a crystal that really has none."], "caution": "Some of these results are doubtful; see the notes after them.", "structure": {"cell": {"a": 11.596, "c": 11.504}, "sites": [["Rb", "6c", 0, 0, 0.3323], ["Nb", "3a", 0, 0, 0], ["I", "18f", 0.0154, 0.3949, 0.7778], ["O", "18f", 0.0425, 0.5764, 0.3596], ["O", "18f", 0.0649, 0.5473, 0.1229], ["O", "18f", 0.0421, 0.1542, 0.1089]], "relaxed_in": "r²SCAN", "before_relaxation": {"source": "a guess, made by putting other elements into another crystal's structure, and relaxing or resizing it with learned potentials", "space_group": "R-3", "cell": {"a": 11.542, "c": 11.713}, "sites": [["Rb", "6c", 0, 0, 0.3296], ["Nb", "3a", 0, 0, 0], ["I", "18f", 0.0138, 0.4041, 0.7778], ["O", "18f", 0.0497, 0.5771, 0.3586], ["O", "18f", 0.0662, 0.5356, 0.1223], ["O", "18f", 0.0673, 0.1583, 0.1023]]}}, "values": {"formation_energy_eV_per_atom": -0.834, "energy_above_hull_meV_per_atom": 22, "cohesive_energy_eV_per_atom": 3.3, "band_gap_eV": 0.44, "gap_is_direct": true, "least_direct_gap_eV": 0.44, "density_g_per_cm3": 4.88, "volume_Å3_per_atom": 16.54, "magnetic_order": "ferromagnetic", "kind_of_order_is_decided_in_this_method": false, "net_moment_μB_per_formula_unit": 1.0, "formation_energy_with_spin_orbit_eV_per_atom": -0.82, "band_gap_with_spin_orbit_eV": 0.42, "dimensions_of_bonding": 3, "is_polar": false, "nearest_neighbours_Å": {"I–O": 1.8, "Nb–O": 2.03, "Rb–O": 3.0}, "neighbours": {"Rb": "9 O (3 at 3.00, 3 at 3.03 and 3 at 3.05 Å) [3 more O at 3.64 Å]", "Nb": "6 O at 2.03 Å [NbO₆ octahedron, angles 86 to 94°]", "I": "3 O (1 at 1.80, 1 at 1.81 and 1 at 1.88 Å) [IO₃ trigonal pyramid]", "O1": "1 I at 1.81 Å and 1 Rb at 3.00 Å", "O2": "1 I at 1.80 Å and 1 Rb at 3.05 Å", "O3": "1 I at 1.88 Å, 1 Nb at 2.03 Å (I–O–Nb 141°) and 1 Rb at 3.03 Å"}, "shortest_distances_of_other_pairs_Å": {"Rb–Nb": 3.82, "Rb–Rb": 3.86}, "lowest_mixture_of_other_formulas": [{"formula": "I2O5", "space_group": "P2_1/c", "share_of_atoms": 0.493, "formation_energy_eV_per_atom": -0.221, "structure_is_from": "the Materials Project"}, {"formula": "RbIO3", "space_group": "R3m", "share_of_atoms": 0.37, "formation_energy_eV_per_atom": -1.006, "structure_is_from": "the Materials Project"}, {"formula": "Nb2O5", "space_group": "C2/c", "share_of_atoms": 0.13, "formation_energy_eV_per_atom": -2.889, "structure_is_from": "the Materials Project"}, {"formula": "I2", "share_of_atoms": 0.007}], "energy_above_that_mixture_meV_per_atom": 22}, "notes_on_the_results": {"notes": ["Through its 6 O, Nb shares corners with 6 I. Through its 3 O, I shares a corner with 1 Nb. That count leaves out Rb.", "The magnetic order is undecided, since the lowest states are too close to rank with confidence. The spins lie 7.7 Å or more apart and hardly couple, so they would be paramagnetic at all but the lowest temperatures.", "A distortion to a lower symmetry strains the crystal by up to 0.7% and shifts atoms by up to 0.05 Å, which is averaged out in the structure that is given. Before that averaging, Nb has 6 O (2 at 2.00, 2 at 2.04 and 2 at 2.06 Å).", "The band gap is direct, at the zone-boundary point k = (0.5, 0.5, 0). Both edges of the gap belong to the majority spin. Here k is in the reciprocal axes of the conventional cell.", "Spin–orbit coupling changes the gap by at most a third, and on average narrows the direct gaps by under a third of the least one, so the bands are taken not to be inverted by it.", "Without a U, the gap in r²SCAN of a compound with moments on an open d shell can be several times too narrow."]}, "run_times": {"relaxation_and_ground_state": ["The learned potential PET-MAD, first guess at the structure, which DFT may not use (27 atoms): 13 s on 4 vCPUs (AMD EPYC).", "Our DFT code, r²SCAN single point, 2 runs (27 atoms): 17 s (54 k-points, light settings) and 29 s (3×3×3 k-mesh, spin-polarised) on 4 vCPUs (Intel Xeon).", "Our DFT code, r²SCAN single point, 22 runs (spin-polarised): from 10 s (27 atoms, 54 k-points, light settings) to 4.8 min (108 atoms, 16 k-points, light settings) on 16 vCPUs, summing to 18 min.", "Our DFT code, r²SCAN relaxation, 6 runs: from 37 s (27 atoms, 100 k-points, 6 steps) to 29 min (108 atoms, 24 k-points, spin-polarised, 7 steps) on 16 vCPUs, summing to 48 min.", "Our DFT code, r²SCAN single point with band energies, 3 runs (27 atoms, spin-polarised): from 40 s (36 k-points, bands at 16 k-points) to 3.5 min (96 k-points, bands at 150 k-points) on 16 vCPUs (Intel Xeon), summing to 5.3 min.", "Our DFT code, r²SCAN+SOC single point with band energies, 2 runs (27 atoms, 36 k-points): 71 s (with a search for the band edges over many further k-points) and 2.2 min (bands at 16 k-points) on 16 vCPUs (Intel Xeon).", "Together these used 20 vCPU-hours."]}}